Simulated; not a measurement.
{"formula": "K2PtH6", "space_group": "Fm-3m", "property": "orbital make-up of the electronic states", "method": {"name": "r²SCAN, with Löwdin's projections of the states", "program": "our DFT code", "known_error": "In our tests on 61 crystals, our DFT code and VASP agreed within 0.05 eV on a centre and 1 point on a share nine times in ten, but another choice of orbitals often changes a share by 10 to 60% of itself, and typically moves a centre by 0.1 eV, or by 0.3 for an early metal's d and 0.7 for a metal's p."}, "notes": ["Our DFT code projects the states on free atoms' orbitals, made orthogonal by Löwdin's method, and our own script averages over energy, so counts and shares are approximate.", "A shell's centre is the mean energy of the middle 80% of its filled states, over all its element's atoms, and its marks are the means around their 10% and 90% points. Its count includes its share of the bonds, so a formally empty shell has one too.", "Energies are from the valence-band top, and states are counted down to −12 eV, or −17 for K 3p. A shell may have gaps between its marks, so its centre is a mean and needn't be a level. Weight in a distant band can pull a mark far out, and the centre too.", "The shares of the highest filled and the lowest empty state are means over any states that are degenerate with them. Those within 0.3 eV can differ, since a flatter band nearby can outweigh that state.", "The rest of the states lies in shells that aren't named, such as most elements' outer s, or in no orbital, as between the atoms. Most metals' empty p shells aren't projected on, so their neighbours' counts and shares take in part of that weight.", "These states are calculated without spin–orbit coupling, which would split Pt 5d.", "The remaining notes are on the crystal's structure and ground state.", "The gap in r²SCAN is typically 20 to 30% too narrow, by our tests.", "With spin–orbit coupling a gap in r²SCAN is usually too narrow, so it needn't be nearer the real one than the gap without."], "values": {"filled_shells": {"K 3p": {"electrons_per_atom": 6.0, "centre_eV": -11.47, "lower_mark_eV": -11.6, "upper_mark_eV": -11.4}, "Pt 5d": {"electrons_per_atom": 8.8, "centre_eV": -1.68, "lower_mark_eV": -4.0, "upper_mark_eV": -0.7}, "H 1s": {"electrons_per_atom": 1.3, "centre_eV": -1.31, "lower_mark_eV": -4.5, "upper_mark_eV": -0.1}}, "shares_within_0.3_eV_of_the_valence_band_top_percent": {"H 1s": 94, "Pt 5d": 1, "the rest": 6}, "shares_within_0.3_eV_of_the_conduction_band_bottom_percent": {"H 1s": 52, "Pt 5d": 19, "the rest": 29}, "shares_of_the_highest_filled_state_percent": {"H 1s": 96, "the rest": 4}, "shares_of_the_lowest_empty_state_percent": {"H 1s": 53, "Pt 5d": 20, "the rest": 27}}, "structure": {"cell": {"a": 8.114}, "sites": [["K", "8c", 0.25, 0.25, 0.25], ["Pt", "4a", 0, 0, 0], ["H", "24e", 0.2021, 0, 0]], "relaxed_in": "r²SCAN", "starting_structure": "a calculated one from the Materials Project"}, "ground_state": {"method": "r²SCAN", "program": "our DFT code", "energy_above_hull_meV_per_atom": 0, "magnetic_order": "none"}, "notes_on_the_results": {"notes": ["The highest energy at which K 3p holds most of the states is −11.34 eV, and the next band begins 6.25 eV above that."]}, "run_times": {"this_property": ["Our DFT code, r²SCAN single point with density of states (9 atoms, 6×6×6 k-mesh, 12×12×12 k-mesh for the density of states): 11 s on 4 vCPUs (AMD EPYC)."]}}